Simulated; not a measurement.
{"formula": "Ti5In2Bi", "space_group": "I4/mmm", "property": "magnetic ordering temperature, exchange couplings and magnons", "method": {"name": "r²SCAN linear response, with a classical Monte Carlo", "program": "The DFT code and UppASD 6.0.2"}, "notes": ["The spins are turned slightly, with all the electrons free to relax, and the energy is mapped on E = −Σ J e·e over pairs of unit vectors, so a positive J favours parallel spins.", "The response is on a k-mesh of 288 points, with 172 empty bands and a smearing of 0.1 eV.", "The model leaves out anisotropy, which can hold a collinear order against a small gain.", "The Curie–Weiss temperature is much rougher than an ordering temperature, and can have the wrong sign where couplings compete.", "A coupling's neighbours are the number of such pairs that an atom of its first site has, on average.", "An element's sites are numbered as they come in the structure.", "The values leave out spin–orbit coupling."], "caution": "Some of these results are doubtful; see the notes after them.", "values": {"neel_temperature_K": null, "mean_field_temperature_K": null, "curie_weiss_temperature_K": -61, "model_keeps_the_order": false, "magnon_bandwidth_meV": null, "mean_spins_with_what_they_induce_μB": {"Ti2": 0.66}, "chief_couplings": [{"pair": "Ti2–Ti2", "distance_Å": 2.97, "neighbours": 2, "spins": "opposed", "J_meV": -3.3}, {"pair": "Ti2–Ti2", "distance_Å": 2.97, "neighbours": 2, "spins": "parallel", "J_meV": 2.2}, {"pair": "Ti2–Ti2", "distance_Å": 4.19, "neighbours": 2, "spins": "opposed", "J_meV": -7.1}, {"pair": "Ti2–Ti2", "distance_Å": 4.19, "neighbours": 2, "spins": "opposed", "J_meV": 0.3}, {"pair": "Ti2–Ti2", "distance_Å": 4.26, "neighbours": 1, "spins": "opposed", "J_meV": -18.2}, {"pair": "Ti2–Ti2", "distance_Å": 5.19, "neighbours": 2, "spins": "opposed", "J_meV": -2.6}, {"pair": "Ti2–Ti2", "distance_Å": 5.19, "neighbours": 2, "spins": "parallel", "J_meV": 0.3}, {"pair": "Ti2–Ti2", "distance_Å": 5.27, "neighbours": 2, "spins": "parallel", "J_meV": 2.2}, {"pair": "Ti2–Ti2", "distance_Å": 5.27, "neighbours": 2, "spins": "opposed", "J_meV": 0.7}, {"pair": "Ti2–Ti2", "distance_Å": 5.98, "neighbours": 2, "spins": "parallel", "J_meV": 5.5}, {"pair": "Ti2–Ti2", "distance_Å": 5.98, "neighbours": 2, "spins": "parallel", "J_meV": -1.7}, {"pair": "Ti2–Ti2", "distance_Å": 7.3, "neighbours": 2, "spins": "opposed", "J_meV": 3.4}, {"pair": "Ti2–Ti2", "distance_Å": 7.3, "neighbours": 2, "spins": "opposed", "J_meV": 1.3}]}, "structure": {"cell": {"a": 4.195, "c": 17.24}, "sites": [["Ti", "2a", 0, 0, 0], ["Ti", "8g", 0, 0.5, 0.1236], ["In", "4e", 0, 0, 0.2485], ["Bi", "2b", 0, 0, 0.5]], "relaxed_in": "r²SCAN", "starting_structure": "a calculated one from the Alexandria database"}, "ground_state": {"method": "r²SCAN", "program": "dft", "energy_above_hull_meV_per_atom": 36, "magnetic_order": "antiferromagnetic"}, "notes_on_the_results": {"notes": ["With all its spins parallel, the crystal lies 7.7 meV per spin above this order in r²SCAN, which is far less than in the model. So its spins don't follow the model, and none of these values can be relied on.", "In this calculation it is a metal.", "All of one atom's couplings add up to: Ti2 +52.8 meV. In such a sum each counts as positive where it favours this order. The model fades them out between 7 and 14 Å, and each sum is of the faded ones, though the chief couplings are given whole. Pairs that the crystal's symmetry relates have different couplings in this order, which no Heisenberg model on a rigid lattice would give. The couplings are therefore averaged, and then add up to: Ti2 +39.4 meV. In the model, parallel spins lie 28 meV per spin above this order, with the structure held.", "Cooled in UppASD, the model ends in a spiral or canted state, 0.62 meV per spin below this order. That gain is 3.1% of the cooled state's energy. In that state the Ti2–Ti2 pairs at 5.27 Å that are opposed in this order have a mean cosine of +1.00, and the Ti2–Ti2 pairs at 8.90 Å that are opposed in this order have a mean cosine of +1.00. That is for the averaged couplings. With those that were calculated, a small turn lowers this order's energy.", "In a classical Monte Carlo (UppASD) the cooled state orders at 86 K, against 157 K in mean field. Since that state isn't the collinear order that was calculated, neither of its temperatures is given as a value. Couplings from small turns may not hold so far from the calculated order, so they suggest only that turning some spins would lower it. Moments this small change their size as they turn, which the model leaves out, so the temperatures may be wrong by a factor of two or more.", "The remaining notes are on the crystal's structure and ground state.", "Only some starts reach its moments, and DFT often gives such a metal moments that the real one lacks, so this one's may not be real."]}, "run_times": {"this_property": ["r²SCAN single point (16 atoms, 75 k-points, spin-polarised, light settings): 27 s on 4 vCPUs (AMD EPYC).", "r²SCAN single point with exchange couplings (16 atoms, 288 k-points, spin-polarised): 1.7 h on 16 vCPUs (AMD EPYC).", "UppASD, classical Heisenberg Monte Carlo temperature scan with the model's ground state (8 spins and 1,256 couplings per cell, supercells of some thousands of spins): 80 s on 16 vCPUs (AMD EPYC).", "Together these used 27 vCPU-hours."]}}